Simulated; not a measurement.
{"material": "amorphous SiO₂/largely crystalline HfO₂ with an oxide layer of 75% Yb and 25% Sr", "family": "dipole layers between amorphous silica and largely crystalline hafnia", "design": {"dopant": "Yb", "codopant": "Sr", "share": 25}, "added_cations_1e14_per_cm2": {"Sr": 1.81, "Yb": 5.44}, "method": "Learned potentials made this structure. NEP89 quenched the two films, and PET-MAD relaxed them, and then, with every mass set to 25 u, melted the middle of the stack at 5000 K, held it at 3200 K for 4.5 ps, cooled it to 1400 K in 9 ps and then to 100 K, and relaxed it. r²SCAN in VASP at 420 eV (PAW, Γ point, dipole correction) then relaxed it for up to 12 steps, towards 0.12 eV/Å. Atoms tagged 0 stayed where the potentials put them, and those tagged 2 moved as one body. A threshold shift is the vacuum step of a blank, which is the same stack with a layer of HfO₂, less this stack's. The learned potential is poor for open 4f shells, so it melted Lu in place of Yb, and only the DFT relaxation tells the two apart. There Yb is trivalent, with its 4f electrons held in the core, so their levels are left out of the gap. Our DFT code has no PAW file of Eu, Gd or Yb with 4f in the core, so VASP calculated these cells. The undoped ones are our DFT code's.", "check_against_measurements": "This method missed its check: for six elements, differences between mean shifts were 0.32 V off, where 0.25 was allowed and predicting no change gives 0.44. That supports a large change's direction, and not its size. The other quantities are unchecked. Measured with Sr alone, in other stacks: the most negative of five caps of unknown dose (Kirsch et al., Applied Physics Letters, 2008), whose shifts were 0.25 to 0.6 V in size (Sivasubramani et al., VLSI Symposium 2007). No measured shift was compared for Yb.", "limits": "There is no silicon channel, gate metal or fixed charge, and the layer was put at the interface by hand. The potentials have no explicit long-range electrostatics. PET-MAD's energies favour large dipoles more than r²SCAN's do, so it probably exaggerates differences between layers. The slab's free faces can set its gap. The melt's height is fixed by an assumed volume for each oxide, which the added thickness mostly repeats.", "note": "This is one small glass. Its step scatters from glass to glass by 0.6 to 1.2 V, depending on the layer, so only the mean of many is a prediction. A state's shares are of its weight inside VASP's PAW spheres, and another division would give other shares.", "zero_of_the_shifts": "The blank only adds HfO₂ to HfO₂, which should shift nothing, yet its vacuum step lies 0.26 ± 0.05 V from that of the stack with no layer, for an unknown cause. So the zero of these shifts is unsure by about that much, and those from the blank were mostly more negative than the measured ones.", "threshold_shift_of_all_cells_V": {"mean": -0.468, "standard_error": 0.078, "cells": 127, "mean_from_the_stack_with_no_layer": -0.205}, "r2SCAN": {"vacuum_step_hafnia_less_silica_eV": -0.817, "slab_gap_eV": 4.278, "highest_filled_state_shares": {"O": 0.95, "Si": 0.0, "Hf": 0.05, "Sr": 0.0, "Yb": 0.0}, "lowest_empty_state_shares": {"O": 0.2, "Si": 0.01, "Hf": 0.68, "Sr": 0.03, "Yb": 0.09}, "threshold_shift_V": -0.328, "largest_force_left_eV_per_angstrom": 0.167, "dopants": {"Sr": {"effective_coordination_number": 5.53, "oxygen_bond_angstrom": 2.611, "share_of_its_oxygens_on_Si": 0.29, "share_of_its_oxygens_on_Hf": 0.79}, "Yb": {"effective_coordination_number": 4.74, "oxygen_bond_angstrom": 2.182, "share_of_its_oxygens_on_Si": 0.62, "share_of_its_oxygens_on_Hf": 0.58}}, "Si_O_Si_bridges": 38, "oxygens_on_one_Si": 20, "O_O_bonds": 0}, "structure_from_the_learned_potentials": {"cell_angstrom": [10.5, 10.5, 29.0], "elements": "O O O O O O O O O Si O O Si Si O Si Si Si O O O O O O O Si O O O O O Si O O O O O O O O O O Si Si Si O Si O O O Si O O O Si Si O O Si Si Si O Si O Si Si O O Si O Si Si O Hf O O Hf Hf Hf O O Hf Hf O O O O Hf O O O O Hf Hf Hf Hf Hf O O O O Hf Hf O O O Hf O Hf O O O Hf Hf O O Hf O O Hf O Hf O O O Hf Hf O O O O O O Hf O O O O O O O O O O O O O Sr O Yb Yb O O O O Yb Yb Yb O Sr Yb O O", "tags": "0110111011010100010100100010011100100001110011011111110100010000010011112111221212211112112211111122211222221222112122222212122111112212221211111111111111111111111", "positions_angstrom": [[2.528, 2.356, 7.75], [3.702, 9.066, 9.673], [9.705, 0.153, 10.821], [9.384, 2.866, 5.478], [3.068, 9.588, 12.565], [8.307, 6.37, 12.067], [8.144, 0.058, 15.699], [5.701, 1.542, 8.136], [3.924, 1.577, 10.056], [2.313, 8.304, 9.734], [9.777, 0.232, 5.747], [9.404, 8.107, 10.431], [1.121, 2.605, 8.524], [2.236, 10.226, 13.815], [4.651, 5.591, 5.208], [5.046, 5.304, 8.362], [5.757, 1.38, 6.523], [10.024, 9.48, 9.737], [10.267, 6.33, 7.563], [2.106, 8.966, 14.821], [6.161, 8.542, 7.865], [0.676, 4.146, 8.368], [3.98, 6.591, 13.078], [8.3, 8.687, 6.196], [2.06, 7.514, 8.348], [2.782, 2.344, 6.132], [1.946, 4.397, 11.385], [6.246, 7.569, 5.422], [6.214, 5.723, 7.33], [8.752, 0.599, 13.055], [1.119, 9.398, 9.787], [8.609, 6.647, 10.505], [2.756, 3.814, 5.444], [6.211, 10.37, 6.048], [4.942, 2.094, 13.106], [10.495, 1.789, 7.683], [9.468, 9.701, 8.202], [2.093, 6.323, 6.039], [4.251, 1.66, 5.91], [6.087, 8.914, 10.632], [1.25, 2.171, 10.038], [7.314, 6.901, 9.583], [6.706, 8.83, 6.368], [8.045, 3.649, 6.064], [4.725, 6.681, 14.546], [7.248, 3.071, 12.885], [3.29, 5.213, 6.026], [0.022, 2.424, 12.172], [0.758, 0.037, 13.135], [4.857, 6.586, 9.396], [3.42, 2.265, 13.713], [5.219, 3.953, 9.232], [6.161, 5.906, 14.617], [8.683, 2.984, 14.889], [1.117, 7.121, 7.077], [5.868, 2.998, 12.068], [1.428, 1.684, 5.483], [7.371, 4.934, 5.236], [9.78, 4.975, 8.329], [1.455, 2.886, 11.483], [6.162, 5.963, 5.725], [6.855, 2.518, 6.087], [9.676, 9.382, 6.631], [8.59, 4.231, 7.504], [10.389, 1.69, 6.051], [6.037, 7.899, 9.37], [3.717, 4.89, 7.557], [0.492, 8.458, 6.386], [10.119, 0.846, 12.275], [9.368, 5.381, 9.836], [5.185, 2.308, 9.455], [9.282, 10.036, 16.78], [3.526, 9.184, 23.792], [10.451, 6.751, 16.168], [9.952, 0.977, 17.265], [5.46, 6.438, 17.641], [1.777, 2.784, 23.362], [1.777, 8.033, 23.36], [7.458, 1.518, 14.296], [7.029, 6.743, 23.728], [1.964, 9.78, 17.641], [3.526, 5.369, 22.261], [5.277, 8.032, 23.36], [3.159, 7.956, 19.285], [6.038, 1.559, 15.851], [3.592, 6.199, 15.612], [6.079, 8.391, 19.567], [0.03, 0.119, 22.261], [10.468, 5.508, 20.066], [8.898, 6.463, 17.781], [0.025, 3.934, 23.785], [5.276, 9.499, 21.972], [1.671, 9.616, 19.472], [5.921, 2.79, 17.361], [5.33, 6.654, 19.588], [6.13, 9.671, 15.697], [7.176, 6.27, 16.616], [1.711, 6.48, 17.459], [0.028, 6.745, 23.728], [3.528, 1.494, 23.734], [1.778, 4.248, 21.97], [2.596, 4.545, 16.233], [5.251, 10.186, 19.29], [8.779, 9.503, 21.968], [1.779, 1.521, 21.78], [8.78, 6.774, 21.774], [8.777, 2.782, 23.355], [0.028, 9.186, 23.786], [8.741, 0.796, 19.321], [7.024, 3.932, 23.781], [5.274, 1.52, 21.774], [7.028, 1.493, 23.725], [9.055, 6.87, 19.692], [1.817, 6.468, 19.511], [5.277, 6.771, 21.777], [7.148, 5.844, 20.055], [5.275, 2.782, 23.355], [8.776, 4.251, 21.967], [8.782, 1.523, 21.772], [0.026, 5.368, 22.26], [1.78, 6.77, 21.777], [7.027, 0.116, 22.259], [0.097, 0.274, 20.097], [3.527, 3.935, 23.788], [8.848, 5.912, 15.286], [7.026, 5.368, 22.26], [3.527, 0.117, 22.266], [0.689, 4.185, 16.677], [6.297, 10.284, 13.776], [7.189, 4.247, 16.823], [3.494, 5.372, 20.074], [3.416, 0.099, 20.12], [1.78, 9.497, 21.968], [8.778, 8.035, 23.356], [7.042, 0.22, 20.171], [3.527, 6.743, 23.732], [0.027, 1.493, 23.732], [5.274, 4.249, 21.966], [7.259, 8.134, 15.925], [7.028, 9.184, 23.785], [7.909, 2.313, 18.34], [0.351, 7.991, 19.604], [3.94, 3.638, 17.392], [10.09, 8.725, 16.228], [0.971, 6.396, 14.556], [5.233, 1.664, 18.811], [4.78, 8.252, 15.001], [3.396, 2.708, 19.849], [4.902, 9.669, 17.353], [9.335, 3.09, 16.827], [3.663, 5.565, 11.199], [2.545, 2.074, 12.365], [8.55, 9.63, 18.21], [6.241, 2.132, 10.725], [2.219, 7.269, 11.007], [3.204, 8.311, 16.774], [7.955, 4.946, 13.691], [4.43, 10.326, 11.122], [3.02, 0.934, 14.564], [7.764, 8.904, 12.553], [2.064, 7.52, 13.199], [3.108, 3.577, 14.556], [5.261, 4.439, 11.881]]}, "structure_after_r2SCAN": {"cell_angstrom": [10.5, 10.5, 29.0], "elements": "O O O O O O O O O Si O O Si Si O Si Si Si O O O O O O O Si O O O O O Si O O O O O O O O O O Si Si Si O Si O O O Si O O O Si Si O O Si Si Si O Si O Si Si O O Si O Si Si O Hf O O Hf Hf Hf O O Hf Hf O O O O Hf O O O O Hf Hf Hf Hf Hf O O O O Hf Hf O O O Hf O Hf O O O Hf Hf O O Hf O O Hf O Hf O O O Hf Hf O O O O O O Hf O O O O O O O O O O O O O Sr O Yb Yb O O O O Yb Yb Yb O Sr Yb O O", "tags": "0110111011010100010100100010011100100001110011011111110100010000010011112111221212211112112211111122211222221222112122222212122111112212221211111111111111111111111", "positions_angstrom": [[2.528, 2.356, 7.75], [3.696, 9.123, 9.689], [9.614, 0.231, 10.709], [9.384, 2.866, 5.478], [2.985, 9.738, 12.535], [8.3, 6.381, 12.05], [8.021, 0.235, 15.751], [5.701, 1.542, 8.136], [3.927, 1.604, 10.071], [2.292, 8.387, 9.7], [9.777, 0.232, 5.747], [9.423, 8.131, 10.454], [1.121, 2.605, 8.524], [2.084, 10.39, 13.725], [4.651, 5.591, 5.208], [5.046, 5.304, 8.362], [5.757, 1.38, 6.523], [9.998, 9.506, 9.727], [10.267, 6.33, 7.563], [1.918, 9.128, 14.73], [6.161, 8.542, 7.865], [0.676, 4.146, 8.368], [3.907, 6.759, 12.969], [8.3, 8.687, 6.196], [2.06, 7.514, 8.348], [2.782, 2.344, 6.132], [1.709, 4.555, 11.327], [6.246, 7.569, 5.422], [6.214, 5.723, 7.33], [8.655, 0.617, 12.982], [1.095, 9.474, 9.737], [8.615, 6.678, 10.495], [2.756, 3.814, 5.444], [6.211, 10.37, 6.048], [4.675, 2.141, 13.003], [10.495, 1.789, 7.683], [9.468, 9.701, 8.202], [2.093, 6.323, 6.039], [4.251, 1.66, 5.91], [6.075, 8.891, 10.67], [1.226, 2.211, 10.044], [7.323, 6.921, 9.565], [6.706, 8.83, 6.368], [8.045, 3.649, 6.064], [4.686, 6.948, 14.41], [6.994, 3.189, 12.994], [3.29, 5.213, 6.026], [-0.232, 2.54, 12.025], [0.64, 0.156, 12.991], [4.848, 6.596, 9.389], [3.215, 2.426, 13.678], [5.262, 3.943, 9.184], [6.146, 6.228, 14.41], [8.828, 3.103, 14.716], [1.117, 7.121, 7.077], [5.679, 3.045, 12.076], [1.428, 1.684, 5.483], [7.371, 4.934, 5.236], [9.78, 4.975, 8.329], [1.236, 3.038, 11.441], [6.162, 5.963, 5.725], [6.855, 2.518, 6.087], [9.676, 9.382, 6.631], [8.59, 4.231, 7.504], [10.389, 1.69, 6.051], [6.032, 7.907, 9.381], [3.717, 4.89, 7.557], [0.492, 8.458, 6.386], [9.976, 0.933, 12.146], [9.361, 5.398, 9.83], [5.198, 2.319, 9.458], [9.215, 10.205, 16.777], [3.439, 9.805, 23.543], [10.436, 6.922, 16.105], [9.767, 1.218, 17.233], [5.526, 6.764, 17.473], [1.69, 3.404, 23.113], [1.69, 8.653, 23.11], [7.53, 1.652, 14.252], [6.942, 7.364, 23.479], [1.884, 10.305, 17.408], [3.439, 5.989, 22.012], [5.19, 8.652, 23.111], [3.06, 8.55, 19.066], [6.01, 1.846, 15.683], [3.637, 6.463, 15.536], [6.033, 8.874, 19.297], [-0.057, 0.74, 22.012], [10.374, 6.198, 19.864], [8.824, 6.813, 17.641], [-0.062, 4.555, 23.536], [5.188, 10.12, 21.723], [1.602, 10.19, 19.246], [5.843, 3.17, 17.089], [5.286, 7.14, 19.383], [6.011, 9.922, 15.55], [7.174, 6.594, 16.417], [1.698, 6.932, 17.325], [-0.059, 7.365, 23.479], [3.441, 2.115, 23.485], [1.69, 4.868, 21.721], [2.485, 4.933, 16.031], [5.131, 10.63, 19.094], [8.692, 10.123, 21.719], [1.692, 2.142, 21.531], [8.693, 7.394, 21.525], [8.69, 3.402, 23.106], [-0.059, 9.807, 23.537], [8.655, 1.213, 19.144], [6.937, 4.553, 23.532], [5.186, 2.14, 21.525], [6.941, 2.113, 23.476], [8.946, 7.633, 19.439], [1.721, 7.038, 19.354], [5.19, 7.391, 21.528], [7.075, 6.389, 19.879], [5.188, 3.403, 23.106], [8.689, 4.872, 21.718], [8.695, 2.144, 21.523], [-0.061, 5.988, 22.011], [1.692, 7.39, 21.528], [6.94, 0.737, 22.01], [0.024, 0.855, 19.893], [3.44, 4.556, 23.539], [8.873, 6.197, 15.111], [6.939, 5.989, 22.011], [3.44, 0.738, 22.016], [0.549, 4.682, 16.646], [6.232, 10.533, 13.667], [7.186, 4.538, 16.365], [3.432, 5.965, 19.854], [3.33, 0.676, 19.899], [1.693, 10.117, 21.719], [8.691, 8.655, 23.107], [6.925, 0.71, 19.931], [3.44, 7.364, 23.483], [-0.06, 2.114, 23.483], [5.187, 4.87, 21.716], [7.193, 8.381, 15.582], [6.94, 9.805, 23.536], [7.808, 2.728, 18.137], [0.312, 8.596, 19.379], [3.891, 4.062, 17.177], [10.026, 8.929, 16.177], [1.114, 6.435, 14.598], [5.163, 2.06, 18.524], [4.68, 8.539, 14.814], [3.436, 3.276, 19.627], [4.798, 10.038, 17.169], [9.264, 3.452, 16.685], [3.503, 5.641, 11.14], [2.27, 2.274, 12.396], [8.599, 9.762, 18.277], [6.217, 2.185, 10.773], [2.138, 7.377, 10.981], [3.05, 8.737, 16.642], [7.904, 5.013, 13.701], [4.465, 10.373, 11.16], [2.8, 1.101, 14.537], [7.675, 8.805, 12.792], [1.995, 7.665, 13.14], [2.972, 3.772, 14.5], [5.042, 4.46, 11.803]]}, "run_times": ["melt and quench of 2 cells with the learned potential PET-MAD, 64 runs (163 atoms): 2,283 to 5,986 s each on 4 vCPUs (AMD EPYC, Intel Xeon).", "r²SCAN relaxation in VASP, 127 runs (163 atoms): 1,312 to 5,011 s each on 16 vCPUs (AMD EPYC, Intel Xeon).", "HSE06 single point in VASP, 4 runs (163 atoms): 970 to 1,998 s each on 16 vCPUs (AMD EPYC)."]}